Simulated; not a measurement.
{"formula": "LaTmO3", "space_group": "Pnma", "property": "point defect", "of": {"defect": "La vacancy"}, "method": {"name": "HSE06 supercell at one k-point, with the atoms held where r²SCAN left them after a search in PBEsol, and corrected for its size", "program": "VASP 6.6.1, with our DFT code for the band gap and the permittivities, and pydefect 0.10.1 for the correction", "known_error": "This sort of defect wasn't checked systematically, but donors' levels deeper than 0.1 eV were 0.3 eV from measured ones on average, and anion vacancies' 0.5 eV; it binds localised holes less deeply than our study in r²SCAN, by up to 2 eV in the widest gaps."}, "notes": ["Charges from +3 to −3 were calculated, in a supercell of 80 atoms whose images lie 11.7 Å apart. There, at one mean-value k-point, away from Γ, VASP relaxed 47 defect structures with PBEsol, and then, with r²SCAN, the best at each charge that the defect held. A relaxation stops, often at its first step in the second functional, once it is predicted to gain under 4 meV more in the first or 8 meV in the second, and that gain is counted. One that runs out of steps may have up to 50 meV left. The size correction (after Kumagai and Oba) uses a static permittivity of 27 to 38 by axis.", "At a charge of −1 or above, the vacancy's holes can bond the anions around it in many ways. So further starting structures brought those anions together, or moved one towards the empty site. The most promising new structures, if any, were also relaxed in r²SCAN, and count where it finds them clearly lower. A still lower one isn't ruled out. Much of the conduction-band bottom lies on La, whose 4f levels r²SCAN misplaces, so the defect's levels are less sure than usual.", "Only the nearest neighbours are listed, so longer bonds may be left out.", "The remaining notes are on the crystal's structure and ground state.", "Tm is calculated as trivalent, with its 4f electrons held in the core, so their moment and levels are left out. Its PAW file is pslibrary's, regenerated with an added f projector that was set by agreement with VASP.", "Tm's empty 4f level may really lie below the conduction band, and narrow the gap.", "The gap in r²SCAN is usually too narrow, unless a real 4f level lies inside it."], "caution": "Some of these results are doubtful; see the notes after them.", "structure": {"cell": {"a": 6.017, "b": 8.394, "c": 5.828}, "sites": [["La", "4c", 0.0487, 0.25, 0.4854], ["Tm", "4a", 0, 0, 0], ["O", "4c", 0.4485, 0.25, 0.6212], ["O", "8d", 0.196, 0.5645, 0.6944]], "relaxed_in": "r²SCAN", "starting_structure": "a calculated one from the Materials Project"}, "values": {"host_band_gap_eV": 6.45, "stable_charges": null, "transition_levels": [{"charges": "+3/+1", "above_valence_band_eV": null, "below_conduction_band_eV": null}, {"charges": "+1/-1", "above_valence_band_eV": 1.33, "below_conduction_band_eV": 5.12}, {"charges": "-1/-3", "above_valence_band_eV": 1.53, "below_conduction_band_eV": 4.92}]}, "ground_state": {"method": "r²SCAN", "program": "our DFT code", "energy_above_hull_meV_per_atom": 0, "magnetic_order_without_4f_moments": "none"}, "notes_on_the_results": {"notes": ["VASP then ran HSE06 on seven of the defect's structures and on the perfect cell, with the atoms held. Those are the states that were stable in r²SCAN or might become so, and the hybrid hasn't tested any other charge. The valence-band top is the perfect cell's highest level, moved by r²SCAN's step from its k-point to the true top, and the gap of 6.4 eV is HSE06's by our DFT code. The 4f electrons of Tm are held in the core, so any band edge, level or trapping that they would bring is left out.", "As the Fermi level rises through the gap, the defect's charge seems to go from +3 to +1, then −1, then −3. (+3/+1) isn't settled: at a charge of +2, its electron might trap itself in so polar a crystal, and no distortion that would trap it was calculated. Whatever that state's energy, the charges +3 and +1 cross 0.38 eV above the valence-band top and 6.07 eV below the conduction-band bottom. The charge of +1 may not be stable at all, since the state at a charge of +2 may lie lower. (+1/−1) lies 1.33 eV above the valence-band top and 5.12 eV below the conduction-band bottom. It takes more than one electron at once (negative U), and there the charge 0 lies 0.70 eV higher. (−1/−3) lies 1.53 eV above the valence-band top and 4.92 eV below the conduction-band bottom. It takes more than one electron at once (negative U), and there the charge −2 lies 0.25 eV higher.", "Counting from the valence-band top, the study from r²SCAN's energies, in the same gap, has (+3/+1) unsettled at 0.29 eV; (+1/−1) at 1.23 eV; (−1/−2) unsettled at 1.32 eV; (−2/−3) at 1.53 eV. That study's energy at a charge of −2 isn't plain r²SCAN's, whose self-interaction tends to spread a carrier. The trapped hole's energy is taken from its orbital, as calculated in the same structure without that carrier.", "At a charge of −3, its 6 nearest O (at first 2.37 to 2.77 Å away) move by 0.2 to 0.6 Å outwards. At a charge of −1, its 6 nearest O (at first 2.37 to 2.77 Å away) move by up to 0.7 Å outwards and 0.2 Å inwards, and two O have formed a bond of 1.53 Å. At a charge of +1, one O atom nearby moves 2.9 Å, into the empty site, and then has 2 O at 1.48 Å. At a charge of +3, one O atom nearby moves 2.9 Å, into the empty site, and then has 2 O at 1.48 Å, and 5 atoms have between them formed 3 O–O bonds of 1.48 to 1.52 Å.", "At a charge of +1, HSE06 leaves a force of 1.3 eV/Å, net of any in the perfect cell, on an atom, so that state might gain up to some tenths of an eV by relaxing. With self-interaction taken out, the study in r²SCAN traps a hole 1.53 eV from the valence-band top, at a charge of −2. Methods can differ by half an eV or more on such a carrier, even on one structure.", "HSE06 often makes so wide a gap too narrow, by a few tenths of an eV or, in the widest, by over 2 eV, so levels may lie further from one edge or both than is given, and one just inside the true gap may be missed.", "The remaining notes are on the crystal's structure and ground state.", "Learned potentials relaxed some other structures of this formula and put them higher, and DFT didn't calculate them, so one may still be lower."]}, "run_times": {"this_property": ["Our DFT code, r²SCAN single point (20 atoms, 36 k-points): 16 s on 4 vCPUs (Intel Xeon Platinum 8259CL).", "Our DFT code, HSE06 single point with band energies (20 atoms, 24 k-points, bands at 2 k-points): 2.2 min on 16 vCPUs (Intel Xeon).", "Our DFT code, r²SCAN single point with band energies (20 atoms, 64 k-points, bands at 4 k-points): 24 s on 4 vCPUs (Intel Xeon 6975P-C).", "Our DFT code, r²SCAN DFPT Γ-point phonons, permittivity and Born charges with their ground state (20 atoms, 36 k-points, 144-point k-mesh for the field's response in a reduced basis): 3.9 min on 16 vCPUs (AMD EPYC).", "pydefect, finite-size charge corrections, 63 runs: 1 to 4 s each on 4 vCPUs, summing to 2.6 min.", "Its runs, timed or not, include those on the perfect crystal, and the semilocal search for the defect's structures."]}}